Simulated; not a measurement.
{"formula": "Ba3Al2As4", "space_group": "Pnma", "property": "orbital make-up of the electronic states", "method": {"name": "r²SCAN+rVV10, with Löwdin's projections of the states", "program": "our DFT code", "known_error": "In our tests on 61 crystals, our DFT code and VASP agreed within 0.05 eV on a centre and 1 point on a share nine times in ten, but another choice of orbitals often changes a share by 10 to 60% of itself, and typically moves a centre by 0.1 eV, or by 0.3 for an early metal's d and 0.7 for a metal's p."}, "notes": ["Our DFT code projects the states on free atoms' orbitals, made orthogonal by Löwdin's method, and our own script averages over energy, so counts and shares are approximate.", "A shell's centre is the mean energy of the middle 80% of its filled states, over all its element's atoms, and its marks are the means around their 10% and 90% points. Its count includes its share of the bonds, so a formally empty shell has one too.", "Energies are from the valence-band top, and states are counted down to −17 eV. A shell may have gaps between its marks, so its centre is a mean and needn't be a level. Weight in a distant band can pull a mark far out, and the centre too.", "The shares of the highest filled and the lowest empty state are means over any states that are degenerate with them. Those within 0.3 eV can differ, since a flatter band nearby can outweigh that state.", "The rest of the states lies in shells that aren't named, such as most elements' outer s, or in no orbital, as between the atoms. Most metals' empty p shells aren't projected on, so their neighbours' counts and shares take in part of that weight.", "The empty d shell of Ba is projected on for the shares, and not for the counts.", "The d shell of Ba is wide enough to take in part of the neighbours' states, so its weight in the filled states can be too high.", "These states are calculated without spin–orbit coupling, which would split Ba 5p.", "The remaining notes are on the crystal's structure and ground state.", "The gap in r²SCAN+rVV10 is typically 20 to 30% too narrow, by our tests."], "structure": {"cell": {"a": 7.441, "b": 11.796, "c": 11.88}, "sites": [["Ba", "4c", 0.0934, 0.25, 0.2384], ["Ba", "8d", 0.0807, 0.076, 0.8622], ["Al", "8d", 0.0593, 0.1256, 0.5374], ["As", "4c", 0.3148, 0.25, 0.4721], ["As", "4c", 0.4075, 0.25, 0.8258], ["As", "8d", 0.158, 0.559, 0.6136]], "relaxed_in": "r²SCAN+rVV10", "starting_structure": "a calculated one from the Materials Project"}, "values": {"filled_shells": {"Ba 5p": {"electrons_per_atom": 6.0, "centre_eV": -13.32, "lower_mark_eV": -13.7, "upper_mark_eV": -12.6}, "Al 3p": {"electrons_per_atom": 1.9, "centre_eV": null, "lower_mark_eV": null, "upper_mark_eV": -1.5}, "As 4s": {"electrons_per_atom": 1.6, "centre_eV": -9.85, "lower_mark_eV": -11.3, "upper_mark_eV": -6.1}, "As 4p": {"electrons_per_atom": 4.5, "centre_eV": -1.76, "lower_mark_eV": -4.2, "upper_mark_eV": -0.5}}, "shares_within_0.3_eV_of_the_valence_band_top_percent": {"As 4p": 82, "Ba 5d": 12, "Al 3p": 1, "the rest": 4}, "shares_within_0.3_eV_of_the_conduction_band_bottom_percent": {"Ba 5d": 71, "Al 3p": 7, "As 4p": 6, "As 4s": 1, "the rest": 14}, "shares_of_the_highest_filled_state_percent": {"As 4p": 89, "Ba 5d": 4, "Al 3p": 1, "As 4s": 1, "the rest": 5}, "shares_of_the_lowest_empty_state_percent": {"Ba 5d": 78, "Al 3p": 7, "As 4p": 3, "As 4s": 2, "the rest": 10}}, "ground_state": {"method": "r²SCAN+rVV10", "program": "our DFT code", "energy_above_hull_meV_per_atom": 0, "magnetic_order": "none"}, "notes_on_the_results": {"notes": ["Part of Al 3p lies far down, among the s bands, which pull its lower mark down to −10.8 eV, and can pull its centre too, which comes out at −4.89 eV, so neither is given as a value.", "The highest energy at which Ba 5p holds most of the states is −12.76 eV, and the next band begins 1.40 eV above that.", "The remaining notes are on the crystal's structure and ground state.", "An estimate puts this formula's other structure higher. It rests on a stored DFT result in our DFT code's r²SCAN, shifted by a fit to the scale of our DFT code's r²SCAN+rVV10. Only the shift depends on a structure that a learned potential relaxed."]}, "run_times": {"this_property": ["Our DFT code, r²SCAN+rVV10 single point with density of states, 2 runs (36 atoms, 36 k-points, 200-point k-mesh for the density of states): 2.4 to 2.5 min each on 16 vCPUs (AMD EPYC).", "Of these, the runs added for the analysis of the shells (methods run: r²SCAN+rVV10) used 38 vCPU-minutes.", "Of these, the runs added for the analysis of the band edges (methods run: r²SCAN+rVV10) used 40 vCPU-minutes.", "A calculation may also rest on runs that weren't added for it."]}}